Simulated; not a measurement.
{"formula": "ZrPtSi", "space_group": "Pnma", "property": "Raman spectrum", "method": {"name": "harmonic modes at Γ, from force constants by perturbation theory in r²SCAN", "program": "The DFT code, with our own scripts for the modes and their symmetries", "known_error": "In our tests on 8 metals, half of 23 measured Raman lines were met within 2.1%, but three were 13 to 15% off."}, "notes": ["Only a few kinds of bond are examined in naming a mode's motion, so it may also stretch others.", "The lines' areas aren't calculated.", "The k-points can move a metal's low modes far: in our tests a denser mesh raised one by half in one metal, and made a large imaginary one real in another.", "The values leave out spin–orbit coupling."], "caution": "Some of these results are doubtful; see the notes after them.", "structure": {"cell": {"a": 6.629, "b": 3.912, "c": 7.567}, "sites": [["Zr", "4c", 0.024, 0.25, 0.1781], ["Pt", "4c", 0.1453, 0.25, 0.5647], ["Si", "4c", 0.2641, 0.25, 0.8785]], "relaxed_in": "r²SCAN", "starting_structure": "a measured one from the Crystallography Open Database"}, "values": {"lines_allowed_by_symmetry": 18, "strongest_line_cm-1": null, "strongest_line_percent_of_area": null, "strongest_line_efficiency_1e-9_per_cm_per_sr": null, "total_efficiency_1e-9_per_cm_per_sr": null, "lines": [{"frequency_cm-1": 107, "symmetry": "B1g", "kinetic_energy_and_motion": "Pt 97%"}, {"frequency_cm-1": 108, "symmetry": "Ag", "kinetic_energy_and_motion": "Pt 96%"}, {"frequency_cm-1": 111, "symmetry": "B2g", "kinetic_energy_and_motion": "Pt 97%"}, {"frequency_cm-1": 112, "symmetry": "B3g", "kinetic_energy_and_motion": "Pt 96%"}, {"frequency_cm-1": 121, "symmetry": "Ag", "kinetic_energy_and_motion": "Pt 93%"}, {"frequency_cm-1": 123, "symmetry": "B2g", "kinetic_energy_and_motion": "Pt 98%"}, {"frequency_cm-1": 147, "symmetry": "B1g", "kinetic_energy_and_motion": "Zr 91%"}, {"frequency_cm-1": 169, "symmetry": "Ag", "kinetic_energy_and_motion": "Zr 82%, Si 16%"}, {"frequency_cm-1": 176, "symmetry": "B3g", "kinetic_energy_and_motion": "Zr 99%"}, {"frequency_cm-1": 182, "symmetry": "Ag", "kinetic_energy_and_motion": "Zr 90%"}, {"frequency_cm-1": 183, "symmetry": "B2g", "kinetic_energy_and_motion": "Zr 86%"}, {"frequency_cm-1": 212, "symmetry": "B2g", "kinetic_energy_and_motion": "Zr 99%"}, {"frequency_cm-1": 332, "symmetry": "B2g", "kinetic_energy_and_motion": "Si 98%; stretches Pt–Si"}, {"frequency_cm-1": 345, "symmetry": "Ag", "kinetic_energy_and_motion": "Si 87%; stretches Pt–Si"}, {"frequency_cm-1": 351, "symmetry": "Ag", "kinetic_energy_and_motion": "Si 87%; stretches Pt–Si"}, {"frequency_cm-1": 353, "symmetry": "B3g", "kinetic_energy_and_motion": "Si 96%; stretches Pt–Si"}, {"frequency_cm-1": 369, "symmetry": "B1g", "kinetic_energy_and_motion": "Si 88%; stretches Pt–Si"}, {"frequency_cm-1": 381, "symmetry": "B2g", "kinetic_energy_and_motion": "Si 90%; stretches Pt–Si"}], "optical_modes_by_where_symmetry_allows_them": {"Raman": "6Ag + 3B1g + 6B2g + 3B3g", "infrared": "5B1u + 2B2u + 5B3u", "neither Raman nor infrared": "3Au"}}, "ground_state": {"method": "r²SCAN", "program": "dft", "energy_above_hull_meV_per_atom": 0, "magnetic_order": "none"}, "notes_on_the_results": {"notes": ["In r²SCAN the crystal has no gap, so any laser would be in resonance.", "A separate calculation of its harmonic spectrum, by frozen waves, found no imaginary mode at its own wavevectors."]}, "run_times": {"this_property": ["r²SCAN DFPT Γ-point phonons with their ground state (12 atoms, 450 k-points): 16 min on 16 vCPUs (AMD EPYC)."]}}